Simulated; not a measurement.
{"subject": "A step of wet etching: the Si–Ge bond of SiH(GeH₃)₂–GeH₃, attacked in water by F⁻, with 3 further water molecules", "context": "The cluster is a free molecule that stands for one site of SiGe, with no lattice to hold it. The etchant is met in ammonium fluoride and buffered HF. Clusters and etchants are crossed systematically, so this needn't be a workable etch, and one step's rate isn't a film's etch rate.", "cluster_smiles": "[GeH3][SiH:1]([GeH3])[GeH3:2]", "etchant_smiles": "[F-:3]", "numbered_atoms": "1 is the centre, 2 leaves it, and 3 or an atom like it attacks. Protons on N, O, S and halogens are free to move, so the names are of the starting forms.", "total_charge": -1, "method": {"search": "A learned potential (OrbMol-v2), with a correction for the solvent that we fitted to DFT, searched at random for the complexes, intermediates and saddles, with protons passing directly or by way of the other molecules. It kept only paths on which the named etchant breaks the named bond, though a water may bind the centre too, and which leave the cluster's other bonds whole. So an attack by another of the molecules, on another bond or on a capping group may be faster. Most of that search ran on a quicker network that we taught to copy the potential, which then refined the lowest. All structures are closed shells, so no path by way of radicals, or of the solid's own electrons and holes, was searched.", "structures_and_vibrations": "B3LYP-D4 in PySCF, in a C-PCM continuum of water with SMD's radii (but at least 2 Å for metals), then converged the lowest candidates, followed each saddle downhill to both its ends by relaxations in short steps, and gave the vibrations, by differences of its forces. Its basis is def2-SVP on H to F, and def2-TZVP on heavier atoms without the main groups' f functions, with diffuse functions on N, chalcogens and halogens. Every structure, vibration and energy here is from DFT or beyond. ", "energies": "Final energies are single points by PySCF, in the def2-TZVPD basis with density fitting, in SMD's continuum of water at 25 °C, with SMD18's radii for Br and I and at least 2 Å for each metal. Elements past Kr have def2's scalar-relativistic core potentials, and there is no other relativity, no spin–orbit coupling and no counterpoise correction. The second continuum is C-PCM, with 1.2 times the van der Waals radii (1.32 Å for H, and at least 2.4 Å for metals) and no surface tensions. The values in a vacuum are on the same structures. There most ions with two or more negative charges don't bind their last electrons, which only the basis holds in. CCSD(T) is a composite estimate of its basis limit in a vacuum, with ωB97M-V's solvation energy added: Hartree–Fock in quadruple zeta, MP2's correlation extrapolated from triple and quadruple zeta (both by PySCF), and Psi4's DLPNO-CCSD(T) less its local MP2 in triple zeta, with its normal cut-offs, but for a tight one on pairs and looser ones on triples. The bases are jun-cc-pV(n+d)Z for H, B to F and Al to Cl, cc-pwCVnZ for the d block, and aug-cc-pwCVnZ less its highest diffuse shell for the heavier p block, with core potentials from Cu on. The d block's outer cores and the heavier p block's d shells are correlated, and other cores are frozen. On 14 small reactions of ours, the local approximation was 0.014 eV (0.6% of their mean size) from canonical CCSD(T) on average, and at most 0.04 eV (3%), and bound every complex a little too weakly.", "charges_and_bond_orders": "Charges, Wiberg's bond orders (both in intrinsic atomic orbitals) and frontier levels are ωB97M-V's in SMD. Atoms are numbered by their lines in that point's own structure, and angles are in degrees.", "free_energies": "A free energy adds to each method's energy the zero-point and thermal terms of a rigid rotor and harmonic oscillator, with Grimme's free-rotor entropy for soft modes, at 1 mol/L. Each state is the lowest arrangement that was found for it, with no symmetry number or entropy of conformers, so values are for one bond. Changes of conformer and of hydrogen bonds, the moves of protons away from an intermediate's centre or within the reactants' and products' complexes, and a metal's uptake of water are all taken to be fast.", "barriers_and_rates": "The barrier is the largest rise in free energy along the path, from the separate reactants, their complex, or any intermediate that is reached before that rise's top. B3LYP-D4, with estimated thermal terms, judges which minima off the path are so reached. But where such a minimum seemed deep enough to raise the barrier, and its way in lay within about 30 kJ/mol of that top, ωB97M-V at 25 °C settles it for all methods. Every method's barrier is along the path that is lowest by ωB97M-V, which needn't be its own lowest. Rates are Eyring's, with no tunnelling or recrossing. The continuum is that of pure water at 25 °C at every temperature, which is a rough stand-in for a hot or concentrated bath, and its own entropy is counted in the energy. Bringing molecules together costs a gas's entropy here, so a barrier from the separate reactants probably grows too fast with temperature, by roughly 15 kJ/mol in 100 K, and these rates give no reliable activation energy."}, "known_errors": "These calculations missed their check against measurements, in every method. On 31 measured rates of molecules in water, ωB97M-V's barriers are 13 kJ/mol (17%) off on average, which is over a hundredfold in rate. It orders 49 of 53 clearly different pairs of molecules' rates rightly, but its differences are about as far off as the measured ones are large. Against 19 etch rates of Si, Ge and their compounds, each taken as one site's barrier, it's 27 kJ/mol (30%) off, and orders only 16 of 21 clear pairs rightly, so it doesn't predict selectivities. Its 22 activation energies are 30 kJ/mol (51%) too low on average. No molecule tested an oxidation, fluoride's attack on Si, or any bond of Si or Ge but Si–O, and nothing tested HfO₂, ZrO₂, a low-k film or any III–V compound but AlN. For bonds of Ge, ωB97M-V rightly makes SiGe slower than Si in TMAH, but with a barrier 40 kJ/mol (46%) too high. That of Ge in H₂O₂ is 57 (83%) too high, which wrongly makes it slower than Si there, though it really etches far faster. In our own tests, three new searches in place of the one, with an earlier and less thorough way of following them up, moved 102 barriers by 4 kJ/mol (6%) on average, 13 of them by over 10, and by at most 26. Converging and vibrating the structures again in a triple-zeta basis on every atom moved 21 smaller cases' barriers by 1.2 kJ/mol (1.4%) on average, and by at most 4. The forces leave out the grid's response. Adding it, on a finer grid, moved 34 structures' free energies by 0.3 kJ/mol on average (0.4% of a typical barrier), and by at most 3.", "separate_reactants": {"about": "The zero of every level is the cluster alone at 1 mol/L, and the etchant together with its waters at 1 mol/L, each in the continuum.", "cluster": {"centre": "Si2", "centre's_charge": 0.14, "centre's_neighbours": [{"atoms": "Si2–Ge4", "group": "GeH₃, which leaves", "length_ang": 2.39, "bond_order": 0.99, "charge": 0.24}, {"atoms": "Si2–Ge1", "group": "GeH₃", "length_ang": 2.39, "bond_order": 0.99, "charge": 0.24, "angle_from_the_leaving_atom": 110}, {"atoms": "Si2–Ge3", "group": "GeH₃", "length_ang": 2.391, "bond_order": 0.99, "charge": 0.24, "angle_from_the_leaving_atom": 110}, {"atoms": "Si2–H8", "group": "H", "length_ang": 1.49, "bond_order": 0.96, "charge": -0.1, "angle_from_the_leaving_atom": 109}], "highest_filled_eV": -9.488, "lowest_empty_eV": 1.269}, "etchant_with_its_waters": {"molecules": "F⁻ + 3 H₂O", "highest_filled_eV": -11.043, "imaginary_modes_counted_as_real_per_cm": ["44i"]}}, "mechanism": "associative: the centre takes a new group, and the bond breaks afterwards", "lowest_path_found": [{"point": "the reactants' complex", "molecules": "Ge₃SiH₁₀ + F⁻ + 3 H₂O", "free_energy_at_25_C_kJ_per_mol": {"ωB97M-V": 36.8, "PBE0-D3(BJ)": 37.3, "r²SCAN-D4": 36.1, "LC-ωPBE-D3(BJ)": 36.9, "ωB97M-V in C-PCM": 47.1}, "energy_without_thermal_terms_by_ωB97M-V_kJ_per_mol": -24.3, "centre": "Si2", "centre's_charge": 0.13, "centre's_neighbours": [{"atoms": "Si2–Ge4", "group": "GeH₃, which leaves", "length_ang": 2.389, "bond_order": 0.99, "charge": 0.25}, {"atoms": "Si2–Ge1", "group": "GeH₃", "length_ang": 2.39, "bond_order": 1.0, "charge": 0.24, "angle_from_the_leaving_atom": 109}, {"atoms": "Si2–Ge3", "group": "GeH₃", "length_ang": 2.389, "bond_order": 0.99, "charge": 0.25, "angle_from_the_leaving_atom": 110}, {"atoms": "Si2–H12", "group": "H", "length_ang": 1.486, "bond_order": 0.96, "charge": -0.1, "angle_from_the_leaving_atom": 109}]}, {"point": "saddle 1", "what": "Between the two ends of its descents, Si2–F5 forms.", "unstable_mode_per_cm": "96i", "that_mode_mostly_changes": ["Si2–F5"], "free_energy_at_25_C_kJ_per_mol": {"ωB97M-V": 69.3, "PBE0-D3(BJ)": 76.5, "r²SCAN-D4": 71.3, "LC-ωPBE-D3(BJ)": 79.7, "ωB97M-V in C-PCM": 60.3}, "energy_without_thermal_terms_by_ωB97M-V_kJ_per_mol": 3.0, "centre": "Si2", "centre's_charge": 0.33, "centre's_neighbours": [{"atoms": "Si2–Ge4", "group": "GeH₃, which leaves", "length_ang": 2.387, "bond_order": 0.97, "charge": 0.22}, {"atoms": "Si2–Ge1", "group": "GeH₃", "length_ang": 2.386, "bond_order": 0.97, "charge": 0.24, "angle_from_the_leaving_atom": 117}, {"atoms": "Si2–Ge3", "group": "GeH₃", "length_ang": 2.453, "bond_order": 0.87, "charge": 0.1, "angle_from_the_leaving_atom": 100}, {"atoms": "Si2–F5", "group": "F", "length_ang": 2.185, "bond_order": 0.16, "charge": -0.72, "hydrogen_bonds_accepted": 1, "angle_from_the_leaving_atom": 81}, {"atoms": "Si2–H12", "group": "H", "length_ang": 1.483, "bond_order": 0.93, "charge": -0.12, "angle_from_the_leaving_atom": 119}]}, {"point": "intermediate 1", "what": "an adduct", "molecules": "Ge₃SiH₁₀F⁻ + 3 H₂O", "free_energy_at_25_C_kJ_per_mol": {"ωB97M-V": 53.2, "PBE0-D3(BJ)": 60.2, "r²SCAN-D4": 53.1, "LC-ωPBE-D3(BJ)": 67.9, "ωB97M-V in C-PCM": 42.9}, "energy_without_thermal_terms_by_ωB97M-V_kJ_per_mol": -12.0, "centre": "Si2", "centre's_charge": 0.44, "centre's_neighbours": [{"atoms": "Si2–Ge4", "group": "GeH₃, which leaves", "length_ang": 2.394, "bond_order": 0.96, "charge": 0.19}, {"atoms": "Si2–Ge1", "group": "GeH₃", "length_ang": 2.524, "bond_order": 0.78, "charge": 0.02, "angle_from_the_leaving_atom": 92}, {"atoms": "Si2–Ge3", "group": "GeH₃", "length_ang": 2.393, "bond_order": 0.96, "charge": 0.2, "angle_from_the_leaving_atom": 118}, {"atoms": "Si2–F5", "group": "F", "length_ang": 1.931, "bond_order": 0.26, "charge": -0.65, "hydrogen_bonds_accepted": 2, "angle_from_the_leaving_atom": 90}, {"atoms": "Si2–H12", "group": "H", "length_ang": 1.488, "bond_order": 0.91, "charge": -0.14, "angle_from_the_leaving_atom": 121}]}, {"point": "held point 1", "what": "No lower saddle was found for this part, in which Si2–Ge4 breaks. In its place this is the structure relaxed with Si2–Ge4 held apart, from which DFT falls to the bonded side when it's let go.", "force_left_on_that_bond_eV_per_ang": 0.11, "free_energy_at_25_C_kJ_per_mol": {"ωB97M-V": 77.3, "PBE0-D3(BJ)": 90.9, "r²SCAN-D4": 85.4, "LC-ωPBE-D3(BJ)": 104.7, "ωB97M-V in C-PCM": 73.3}, "energy_without_thermal_terms_by_ωB97M-V_kJ_per_mol": 18.9, "centre": "Si2", "centre's_charge": 0.78, "centre's_neighbours": [{"atoms": "Si2–Ge4", "group": "GeH₃, which leaves", "length_ang": 3.906, "bond_order": 0.06, "charge": -0.39}, {"atoms": "Si2–Ge1", "group": "GeH₃", "length_ang": 2.397, "bond_order": 0.97, "charge": 0.2, "angle_from_the_leaving_atom": 74}, {"atoms": "Si2–Ge3", "group": "GeH₃", "length_ang": 2.397, "bond_order": 0.97, "charge": 0.2, "angle_from_the_leaving_atom": 76}, {"atoms": "Si2–F5", "group": "F", "length_ang": 1.657, "bond_order": 0.58, "charge": -0.6, "hydrogen_bonds_accepted": 0, "angle_from_the_leaving_atom": 178}, {"atoms": "Si2–H12", "group": "H", "length_ang": 1.48, "bond_order": 0.92, "charge": -0.14, "angle_from_the_leaving_atom": 75}]}, {"point": "intermediate 2", "what": "an intermediate with the bond broken and a new group on the centre", "molecules": "Ge₂SiH₇F + GeH₃⁻ + 3 H₂O", "free_energy_at_25_C_kJ_per_mol": {"ωB97M-V": 75.6, "PBE0-D3(BJ)": 85.0, "r²SCAN-D4": 80.7, "LC-ωPBE-D3(BJ)": 103.1, "ωB97M-V in C-PCM": 73.3}, "energy_without_thermal_terms_by_ωB97M-V_kJ_per_mol": 14.8, "centre": "Si2", "centre's_charge": 0.75, "centre's_neighbours": [{"atoms": "Si2–Ge4", "group": "GeH₃, which leaves", "length_ang": 3.756, "bond_order": 0.07, "charge": -0.3}, {"atoms": "Si2–Ge1", "group": "GeH₃", "length_ang": 2.393, "bond_order": 0.96, "charge": 0.21, "angle_from_the_leaving_atom": 80}, {"atoms": "Si2–Ge3", "group": "GeH₃", "length_ang": 2.392, "bond_order": 0.96, "charge": 0.21, "angle_from_the_leaving_atom": 81}, {"atoms": "Si2–F5", "group": "F", "length_ang": 1.675, "bond_order": 0.54, "charge": -0.62, "hydrogen_bonds_accepted": 0, "angle_from_the_leaving_atom": 172}, {"atoms": "Si2–H12", "group": "H", "length_ang": 1.481, "bond_order": 0.92, "charge": -0.15, "angle_from_the_leaving_atom": 71}]}, {"point": "saddle 2", "what": "Between the two ends of its descents, Si2–O8 forms and H24 moves from O8 to Ge4.", "unstable_mode_per_cm": "1287i", "that_mode_mostly_changes": ["O8–H24", "Ge4–H24"], "free_energy_at_25_C_kJ_per_mol": {"ωB97M-V": 93.3, "PBE0-D3(BJ)": 103.9, "r²SCAN-D4": 89.1, "LC-ωPBE-D3(BJ)": 112.6, "ωB97M-V in C-PCM": 84.4}, "energy_without_thermal_terms_by_ωB97M-V_kJ_per_mol": 43.5, "centre": "Si2", "centre's_charge": 0.83, "centre's_neighbours": [{"atoms": "Si2–Ge4", "group": "GeH₃, which leaves", "length_ang": 4.208, "bond_order": 0, "charge": -0.13}, {"atoms": "Si2–Ge1", "group": "GeH₃", "length_ang": 2.401, "bond_order": 0.94, "charge": 0.16, "angle_from_the_leaving_atom": 74}, {"atoms": "Si2–Ge3", "group": "GeH₃", "length_ang": 2.399, "bond_order": 0.94, "charge": 0.18, "angle_from_the_leaving_atom": 132}, {"atoms": "Si2–F5", "group": "F", "length_ang": 1.767, "bond_order": 0.42, "charge": -0.68, "hydrogen_bonds_accepted": 0, "angle_from_the_leaving_atom": 135}, {"atoms": "Si2–O8", "group": "OH₂", "length_ang": 1.945, "bond_order": 0.4, "charge": -0.77, "hydrogen_bonds_accepted": 1, "angle_from_the_leaving_atom": 44}, {"atoms": "Si2–H12", "group": "H", "length_ang": 1.484, "bond_order": 0.9, "charge": -0.17, "angle_from_the_leaving_atom": 64}], "other_changing_bonds": [{"atoms": "Ge4–H24", "length_ang": 1.856, "bond_order": 0.54}, {"atoms": "O8–H24", "length_ang": 1.247, "bond_order": 0.39}]}, {"point": "the products' complex", "molecules": "Ge₂SiH₈OF⁻ + GeH₄ + 2 H₂O", "free_energy_at_25_C_kJ_per_mol": {"ωB97M-V": -5.3, "PBE0-D3(BJ)": 20.3, "r²SCAN-D4": 6.6, "LC-ωPBE-D3(BJ)": 8.5, "ωB97M-V in C-PCM": -10.7}, "energy_without_thermal_terms_by_ωB97M-V_kJ_per_mol": -61.2, "centre": "Si2", "centre's_charge": 0.87, "centre's_neighbours": [{"atoms": "Si2–Ge4", "group": "GeH₄, which leaves", "length_ang": 4.52, "bond_order": 0, "charge": 0.39}, {"atoms": "Si2–Ge1", "group": "GeH₃", "length_ang": 2.404, "bond_order": 0.92, "charge": 0.14}, {"atoms": "Si2–Ge3", "group": "GeH₃", "length_ang": 2.405, "bond_order": 0.92, "charge": 0.14}, {"atoms": "Si2–F5", "group": "F", "length_ang": 1.808, "bond_order": 0.39, "charge": -0.69, "hydrogen_bonds_accepted": 0}, {"atoms": "Si2–O8", "group": "OH", "length_ang": 1.839, "bond_order": 0.48, "charge": -0.86, "hydrogen_bonds_accepted": 2}, {"atoms": "Si2–H12", "group": "H", "length_ang": 1.488, "bond_order": 0.9, "charge": -0.18}], "imaginary_modes_counted_as_real_per_cm": ["28i"]}], "barrier": {"at_25_C_kJ_per_mol": {"ωB97M-V": 93.3, "PBE0-D3(BJ)": 103.9, "r²SCAN-D4": 89.1, "LC-ωPBE-D3(BJ)": 112.6, "ωB97M-V in C-PCM": 84.4}, "range_over_the_methods_kJ_per_mol": 28.2, "that_range_as_percent_of_ωB97M-V's_barrier": 30, "by_ωB97M-V_it_runs": "from the separate reactants to saddle 2", "its_parts_by_ωB97M-V_kJ_per_mol": {"energy_in_a_vacuum": -30.2, "the_continuum": 73.6, "zero_point_energy": -6.7, "thermal_enthalpy": -0.2, "minus_T_times_entropy": 56.6}, "the_same_rise_by_the_structures'_B3LYP-D4_kJ_per_mol": 115.4}, "rates": [{"celsius": 25, "barrier_by_ωB97M-V_kJ_per_mol": 93.3, "log10_of_the_rate_per_second_with_1_mol_per_L_of_etchant": {"ωB97M-V": -3.5, "PBE0-D3(BJ)": -5.4, "r²SCAN-D4": -2.8, "LC-ωPBE-D3(BJ)": -6.9, "ωB97M-V in C-PCM": -2.0}, "log10_of_the_dilute_rate_constant_from_the_separate_reactants_by_ωB97M-V_L_per_mol_s": -3.5}, {"celsius": 80, "barrier_by_ωB97M-V_kJ_per_mol": 103.4, "log10_of_the_rate_per_second_with_1_mol_per_L_of_etchant": {"ωB97M-V": -2.4, "PBE0-D3(BJ)": -4.0, "r²SCAN-D4": -1.8, "LC-ωPBE-D3(BJ)": -5.3, "ωB97M-V in C-PCM": -1.1}}], "another_path": {"mechanism": "associative: the centre takes a new group, and the bond breaks afterwards", "points": ["the reactants' complex", "saddle 1", "intermediate 1", "held point 1", "intermediate 2", {"point": "held point 2", "what": "No lower saddle was found for this part, in which Si2–O8 forms. In its place this is the structure relaxed with Si2–O8 held apart, from which DFT falls to the bonded side when it's let go.", "force_left_on_that_bond_eV_per_ang": 0.08, "free_energy_at_25_C_kJ_per_mol": {"ωB97M-V": 84.3, "PBE0-D3(BJ)": 99.2, "r²SCAN-D4": 91.0, "LC-ωPBE-D3(BJ)": 114.3, "ωB97M-V in C-PCM": 82.4}, "energy_without_thermal_terms_by_ωB97M-V_kJ_per_mol": 24.3, "centre": "Si2", "centre's_charge": 0.8, "centre's_neighbours": [{"atoms": "Si2–Ge4", "group": "GeH₃, which leaves", "length_ang": 5.985, "bond_order": 0, "charge": -0.39}, {"atoms": "Si2–Ge1", "group": "GeH₃", "length_ang": 2.396, "bond_order": 0.96, "charge": 0.21, "angle_from_the_leaving_atom": 102}, {"atoms": "Si2–Ge3", "group": "GeH₃", "length_ang": 2.395, "bond_order": 0.97, "charge": 0.2, "angle_from_the_leaving_atom": 38}, {"atoms": "Si2–F5", "group": "F", "length_ang": 1.654, "bond_order": 0.59, "charge": -0.6, "hydrogen_bonds_accepted": 0, "angle_from_the_leaving_atom": 141}, {"atoms": "Si2–O8", "group": "OH₂", "length_ang": 3.367, "bond_order": 0, "charge": -0.85, "hydrogen_bonds_accepted": 0, "angle_from_the_leaving_atom": 49}, {"atoms": "Si2–H12", "group": "H", "length_ang": 1.483, "bond_order": 0.92, "charge": -0.14, "angle_from_the_leaving_atom": 87}]}, {"point": "intermediate 3", "what": "an intermediate with the bond broken and a new group on the centre", "molecules": "Ge₂SiH₉OF + GeH₃⁻ + 2 H₂O", "free_energy_at_25_C_kJ_per_mol": {"ωB97M-V": 76.8, "PBE0-D3(BJ)": 93.4, "r²SCAN-D4": 84.6, "LC-ωPBE-D3(BJ)": 108.2, "ωB97M-V in C-PCM": 66.7}, "energy_without_thermal_terms_by_ωB97M-V_kJ_per_mol": 15.5, "centre": "Si2", "centre's_charge": 0.8, "centre's_neighbours": [{"atoms": "Si2–Ge4", "group": "GeH₃, which leaves", "length_ang": 5.991, "bond_order": 0, "charge": -0.39}, {"atoms": "Si2–Ge1", "group": "GeH₃", "length_ang": 2.387, "bond_order": 0.96, "charge": 0.21, "angle_from_the_leaving_atom": 105}, {"atoms": "Si2–Ge3", "group": "GeH₃", "length_ang": 2.392, "bond_order": 0.96, "charge": 0.2, "angle_from_the_leaving_atom": 43}, {"atoms": "Si2–F5", "group": "F", "length_ang": 1.69, "bond_order": 0.51, "charge": -0.64, "hydrogen_bonds_accepted": 0, "angle_from_the_leaving_atom": 142}, {"atoms": "Si2–O8", "group": "OH₂", "length_ang": 2.405, "bond_order": 0.18, "charge": -0.78, "hydrogen_bonds_accepted": 0, "angle_from_the_leaving_atom": 42}, {"atoms": "Si2–H12", "group": "H", "length_ang": 1.479, "bond_order": 0.92, "charge": -0.15, "angle_from_the_leaving_atom": 93}]}, {"point": "saddle 3", "what": "Between the two ends of its descents, H24 moves from O8 to Ge4.", "unstable_mode_per_cm": "1357i", "that_mode_mostly_changes": ["O8–H24", "Ge4–H24"], "free_energy_at_25_C_kJ_per_mol": {"ωB97M-V": 97.6, "PBE0-D3(BJ)": 109.0, "r²SCAN-D4": 93.0, "LC-ωPBE-D3(BJ)": 117.9, "ωB97M-V in C-PCM": 86.0}, "energy_without_thermal_terms_by_ωB97M-V_kJ_per_mol": 42.1, "centre": "Si2", "centre's_charge": 0.85, "centre's_neighbours": [{"atoms": "Si2–Ge4", "group": "GeH₃, which leaves", "length_ang": 4.219, "bond_order": 0, "charge": -0.12}, {"atoms": "Si2–Ge1", "group": "GeH₃", "length_ang": 2.4, "bond_order": 0.94, "charge": 0.17, "angle_from_the_leaving_atom": 134}, {"atoms": "Si2–Ge3", "group": "GeH₃", "length_ang": 2.403, "bond_order": 0.93, "charge": 0.15, "angle_from_the_leaving_atom": 73}, {"atoms": "Si2–F5", "group": "F", "length_ang": 1.792, "bond_order": 0.4, "charge": -0.69, "hydrogen_bonds_accepted": 0, "angle_from_the_leaving_atom": 137}, {"atoms": "Si2–O8", "group": "OH₂", "length_ang": 1.886, "bond_order": 0.44, "charge": -0.82, "hydrogen_bonds_accepted": 0, "angle_from_the_leaving_atom": 43}, {"atoms": "Si2–H12", "group": "H", "length_ang": 1.485, "bond_order": 0.9, "charge": -0.18, "angle_from_the_leaving_atom": 67}], "other_changing_bonds": [{"atoms": "Ge4–H24", "length_ang": 1.842, "bond_order": 0.56}, {"atoms": "O8–H24", "length_ang": 1.263, "bond_order": 0.37}]}, "the products' complex"], "barrier_at_25_C_kJ_per_mol": {"ωB97M-V": 97.6, "PBE0-D3(BJ)": 109.0, "r²SCAN-D4": 93.0, "LC-ωPBE-D3(BJ)": 117.9, "ωB97M-V in C-PCM": 86.0}}, "net_reaction": {"about": "That bond's reaction with the neutral reagent, between separate molecules in the continuum with no explicit water, each at 1 mol/L but for water, which is pure. Against eight measured equilibria, ωB97M-V's net reactions are 28 kJ/mol (109%) too favourable for the four in which HF replaces a borate's OH, and 6 (47%) off on average for the rest. Against the NBS tables (Wagman et al., J. Phys. Chem. Ref. Data 11, Suppl. 2, 1982), ωB97M-V in SMD hydrates a lone HF 14 kJ/mol (43%) too weakly, and a water 4 kJ/mol (16%) too strongly, which by itself makes the side with HF too high.", "smiles": "F + [GeH3][SiH]([GeH3])[GeH3] >> F[SiH]([GeH3])[GeH3] + [GeH4]", "free_energy_at_25_C_kJ_per_mol": {"ωB97M-V": -82.4, "PBE0-D3(BJ)": -62.7, "r²SCAN-D4": -78.5, "LC-ωPBE-D3(BJ)": -71.2, "CCSD(T)": -75.9, "ωB97M-V in C-PCM": -81.9}, "energy_without_thermal_terms_by_ωB97M-V_kJ_per_mol": -71.8}, "starts_in_the_search": 9014, "series": ["Si–GeH₃, with H or GeH₃ on the centre, in which what changes is the number of GeH₃ groups on the centre", "SiH–GeH₃, with SiH₃ or GeH₃ on the centre, in which what changes is the number of GeH₃ groups on the centre", "MH with three M′H₃ groups, one of which leaves, in which what changes is the elements M and M′", "SiH(GeH₃)₂–GeH₃ with each etchant"], "structures_ang": {"the separate cluster": ["Ge -1.909 -0.690 0.993", "Si -0.333 0.466 -0.381", "Ge 1.278 1.575 0.994", "Ge 0.770 -1.084 -1.828", "H -2.629 0.277 1.957", "H -1.181 -1.755 1.840", "H -2.979 -1.405 0.141", "H -1.051 1.481 -1.202", "H 0.602 2.580 1.951", "H 2.040 0.540 1.848", "H 2.310 2.343 0.141", "H 1.814 -0.373 -2.716", "H 1.503 -2.151 -0.988", "H -0.236 -1.806 -2.750"], "the reactants' complex": ["Ge -1.300 -0.355 -0.880", "Si -0.092 -0.737 1.146", "Ge -1.308 0.217 2.968", "Ge 0.176 -3.090 1.470", "F 1.892 1.848 -1.625", "O 0.190 2.159 -3.560", "O 2.551 -0.654 -1.797", "O 0.570 2.970 0.307", "H -0.560 -0.923 -2.109", "H -1.553 1.149 -1.122", "H -2.674 -1.056 -0.791", "H 1.250 -0.104 1.073", "H -2.687 -0.464 3.098", "H -0.558 0.033 4.305", "H -1.540 1.727 2.751", "H -1.204 -3.777 1.542", "H 0.931 -3.394 2.781", "H 0.965 -3.724 0.304", "H 0.846 2.038 -2.816", "H -0.638 1.801 -3.207", "H 1.713 -1.125 -1.915", "H 2.286 0.306 -1.716", "H 1.076 2.522 -0.428", "H -0.333 2.632 0.219"], "saddle 1": ["Ge -0.852 -2.790 -1.595", "Si -0.454 -0.715 -0.487", "Ge -2.578 0.426 -0.935", "Ge 1.060 0.791 -1.553", "F 1.430 -1.730 -0.043", "O 2.587 -0.572 1.917", "O -0.321 3.062 1.046", "O 0.857 1.320 2.842", "H -0.811 -3.984 -0.612", "H 0.218 -3.059 -2.679", "H -2.229 -2.848 -2.307", "H -0.540 -0.703 0.994", "H -2.688 1.863 -0.330", "H -2.875 0.641 -2.449", "H -3.850 -0.299 -0.396", "H 1.809 0.071 -2.701", "H 0.359 2.019 -2.187", "H 2.135 1.333 -0.585", "H 2.739 -1.249 2.593", "H 1.497 0.636 2.512", "H 2.141 -1.055 1.155", "H -1.080 2.603 0.655", "H 1.354 1.835 3.495", "H 0.092 2.402 1.651"], "intermediate 1": ["Ge 2.919 -1.316 1.720", "Si 0.594 -0.898 0.832", "Ge 0.925 -2.392 -1.007", "Ge 1.046 1.428 0.490", "F -1.233 -0.624 0.268", "O -3.049 2.612 -1.197", "O -1.749 0.383 -2.152", "O -2.779 1.367 1.340", "H 3.140 -2.747 2.316", "H 4.113 -1.177 0.718", "H 3.362 -0.387 2.901", "H 0.000 -1.375 2.111", "H -0.314 -2.637 -1.903", "H 1.411 -3.780 -0.521", "H 2.045 -1.845 -1.926", "H 0.001 2.205 -0.346", "H 1.173 2.168 1.845", "H 2.411 1.601 -0.220", "H -2.589 1.846 -1.622", "H -2.428 3.351 -1.283", "H -1.550 -0.054 -1.290", "H -2.313 -0.244 -2.629", "H -2.217 0.624 1.033", "H -2.921 1.891 0.522"], "held point 1": ["Ge 1.971 -1.824 1.164", "Si 1.876 0.249 -0.034", "Ge 1.702 0.009 -2.413", "Ge -1.592 -1.478 -0.529", "F 3.338 0.983 0.234", "O -1.482 2.756 1.397", "O -1.358 0.325 2.768", "O -1.570 1.864 -1.196", "H 0.668 -2.126 1.924", "H 2.259 -2.990 0.198", "H 3.127 -1.753 2.187", "H 0.893 1.196 0.538", "H 3.102 0.253 -3.027", "H 0.730 1.027 -3.040", "H 1.256 -1.411 -2.801", "H -2.975 -1.940 -1.190", "H -0.856 -2.876 -0.748", "H -2.053 -1.808 0.974", "H -1.455 0.886 -1.058", "H -1.517 2.492 0.444", "H -1.535 -0.352 2.092", "H -1.413 1.180 2.281", "H -2.318 3.217 1.560", "H -0.797 2.118 -1.725"], "intermediate 2": ["Ge -0.755 0.333 2.283", "Si -1.771 -0.665 0.359", "Ge -3.226 0.741 -0.917", "Ge 0.812 1.483 -1.320", "F -2.807 -1.808 1.014", "O 3.403 0.651 0.697", "O 2.338 -1.899 0.634", "O 1.682 -2.101 -2.070", "H 0.745 -0.011 2.378", "H -0.890 1.868 2.235", "H -1.437 -0.167 3.579", "H -0.868 -1.520 -0.443", "H -3.084 2.212 -0.482", "H -4.703 0.324 -0.706", "H -2.922 0.651 -2.426", "H -0.152 2.609 -1.923", "H 0.599 0.485 -2.563", "H -0.384 0.793 -0.468", "H 1.525 -1.845 1.160", "H 2.727 1.066 0.101", "H 2.738 -0.999 0.712", "H 3.248 1.067 1.560", "H 1.895 -2.032 -1.110", "H 1.286 -1.238 -2.286"], "saddle 2": ["Ge 0.231 2.488 0.129", "Si -0.275 0.632 -1.307", "Ge 1.531 -0.564 -2.338", "Ge -2.454 -0.028 2.232", "F -0.433 1.733 -2.681", "O 2.140 -0.506 1.601", "O -0.651 -3.241 -0.666", "O -0.224 -0.641 0.163", "H 0.602 2.116 1.585", "H -0.960 3.478 0.220", "H 1.417 3.316 -0.430", "H -1.675 0.174 -1.480", "H 1.062 -1.912 -2.946", "H 2.660 -0.923 -1.341", "H 2.198 0.223 -3.494", "H -3.761 -0.911 2.277", "H -2.080 -0.037 3.765", "H -3.109 1.404 2.134", "H 2.822 -0.582 0.914", "H 2.150 0.433 1.847", "H -0.495 -2.316 -0.358", "H -0.191 -3.282 -1.518", "H 0.614 -0.631 0.689", "H -1.121 -0.425 1.002"], "the products' complex": ["Ge -1.427 -1.983 -0.597", "Si 0.830 -1.183 -0.383", "Ge 1.556 0.703 -1.687", "Ge -2.257 2.084 -0.866", "F 1.279 -2.245 -1.775", "O 2.687 1.150 1.941", "O -0.308 -1.678 3.219", "O 0.467 -0.172 1.109", "H -1.943 -1.954 -2.059", "H -2.470 -1.201 0.244", "H -1.559 -3.467 -0.153", "H 1.812 -1.929 0.450", "H 1.020 0.679 -3.142", "H 3.103 0.743 -1.828", "H 1.157 2.083 -1.102", "H -1.633 1.911 0.530", "H -1.923 3.490 -1.397", "H -1.690 1.022 -1.819", "H 1.867 0.679 1.638", "H -3.784 1.923 -0.759", "H 0.415 -1.627 3.862", "H 3.026 1.580 1.142", "H -0.218 0.503 0.975", "H -0.009 -1.112 2.459"], "held point 2": ["Ge 1.484 2.894 1.016", "Si 2.435 0.861 0.177", "Ge 1.354 -1.104 1.018", "Ge -2.397 -2.577 -0.627", "F 3.992 0.793 0.730", "O 0.052 -1.158 -2.506", "O -2.237 1.060 0.584", "O -0.409 1.439 -1.530", "H 0.089 2.629 1.613", "H 2.386 3.455 2.138", "H 1.357 3.965 -0.084", "H 2.576 0.862 -1.299", "H 1.912 -1.389 2.430", "H -0.164 -0.895 1.125", "H 1.630 -2.332 0.128", "H -1.951 -3.521 0.589", "H -3.093 -1.496 0.347", "H -3.773 -3.359 -0.891", "H 0.871 -1.525 -2.136", "H -0.671 -1.643 -2.021", "H -1.654 1.079 1.360", "H -2.513 0.123 0.511", "H -1.051 1.303 -0.800", "H -0.225 0.536 -1.871"], "intermediate 3": ["Ge -0.112 3.573 0.070", "Si 1.439 1.867 -0.550", "Ge 1.745 0.052 0.979", "Ge -1.298 -3.300 0.754", "F 2.908 2.681 -0.367", "O -2.114 -0.037 1.164", "O -0.106 -1.566 -2.383", "O -0.649 0.770 -1.019", "H -1.128 3.043 1.104", "H 0.607 4.789 0.698", "H -0.912 4.082 -1.150", "H 1.534 1.539 -1.989", "H 3.177 0.065 1.564", "H 0.763 0.165 2.164", "H 1.518 -1.320 0.314", "H -0.091 -3.908 1.614", "H -2.117 -4.677 0.701", "H -0.557 -3.579 -0.650", "H -1.952 -1.020 1.105", "H -1.576 0.243 1.923", "H -0.268 -2.283 -1.735", "H 0.846 -1.613 -2.561", "H -1.191 0.500 -0.237", "H -0.467 -0.067 -1.511"], "saddle 3": ["Ge 1.190 -0.779 -2.467", "Si -0.723 0.176 -1.376", "Ge -0.441 1.960 0.208", "Ge -3.000 -0.845 2.026", "F -0.792 1.404 -2.679", "O 1.620 -1.183 1.399", "O 3.139 0.864 0.306", "O -0.721 -1.172 -0.057", "H 1.772 -2.054 -1.809", "H 2.361 0.240 -2.535", "H 0.890 -1.142 -3.945", "H -2.096 -0.273 -1.723", "H -0.189 1.510 1.669", "H -1.680 2.892 0.248", "H 0.750 2.882 -0.171", "H -2.625 -0.972 3.552", "H -3.721 0.558 2.046", "H -4.261 -1.792 1.983", "H 2.119 -1.996 1.227", "H 2.174 -0.462 1.015", "H 3.089 0.757 -0.658", "H 2.686 1.707 0.472", "H 0.110 -1.212 0.480", "H -1.651 -1.066 0.790"]}, "run_times": ["search by a learned potential (OrbMol-v2) plus a model of solvation (24 atoms): 671 s on 32 vCPUs (AMD EPYC).", "convergence of saddles, with the descents to their ends, by B3LYP-D4 in C-PCM water, in PySCF, 5 runs (24 atoms): 595 to 1,238 s each on 8 vCPUs (AMD EPYC, Intel Xeon).", "relaxation of the lowest candidates by B3LYP-D4 in C-PCM water, in PySCF, 5 runs (24 atoms): 469 to 569 s each on 8 vCPUs (AMD EPYC, Intel Xeon).", "vibrations by B3LYP-D4 in C-PCM water, in PySCF, 11 runs (14 to 24 atoms): 179 to 1,068 s each on 16 vCPUs (AMD EPYC, Intel Xeon).", "search by a learned potential (OrbMol-v2) plus a model of solvation, 3 runs (10 to 14 atoms): 18 to 170 s each on 16 vCPUs (AMD EPYC, Intel Xeon).", "relaxation of the lowest candidates by B3LYP-D4 in C-PCM water, in PySCF, 5 runs (2 to 14 atoms): 12 to 149 s each on 4 vCPUs (AMD EPYC, Intel Xeon).", "vibrations by B3LYP-D4 in C-PCM water, in PySCF, 4 runs (2 to 11 atoms): 7 to 245 s each on 4 vCPUs (AMD EPYC, Intel Xeon).", "search by a learned potential (OrbMol-v2) plus a model of solvation, 2 runs (2 to 5 atoms): 11 to 15 s each on 4 vCPUs (AMD EPYC).", "def2-TZVPD single points in PySCF, in four functionals in SMD water, and in ωB97M-V also in C-PCM and a vacuum, 15 runs (2 to 24 atoms): 11 to 956 s each on 4 vCPUs (AMD EPYC, Intel Xeon)."]}